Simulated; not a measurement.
{"formula": "Fr2CuAsBr6", "space_group": "Fm-3m", "property": "spin–orbit splittings at the band edges", "method": {"name": "r²SCAN with spin–orbit coupling", "program": "dft", "known_error": "In our tests on 11 semiconductors with no atom heavier than tellurium, r²SCAN's split-off energies were typically 5% under the measured ones (in Carrier and Wei, arXiv:cond-mat/0403409), while its gaps are usually too narrow, and its spin splittings have had only one test against measurement (Sakano et al., arXiv:1205.3005)."}, "notes": ["The bands, and so the gap, were made self-consistent with spin–orbit coupling, with no atom moved.", "The crystal has an inversion, which with time reversal keeps every level twofold, so no band's spins are split.", "The remaining notes are on the crystal's structure and ground state.", "Nearly all the compounds of Fr from which the hull is built are copies of like elements' compounds, so a missing competing phase is likelier than usual.", "r²SCAN binds monovalent Cu in halides too weakly against divalent Cu and the metal, by 0.3 to 0.5 eV for each Cu atom in our tests against measurement. So it makes the real CuCl, CuBr and CuI unstable, and halides with less Cu too stable.", "r²SCAN+rVV10 puts Cu's and Ag's filled d levels too high, so such a compound's gap is typically 1 to 2 eV too narrow, and can close."], "structure": {"cell": {"a": 10.67}, "sites": [["Fr", "8c", 0.25, 0.25, 0.25], ["Cu", "4a", 0, 0, 0], ["As", "4b", 0.5, 0.5, 0.5], ["Br", "24e", 0.2477, 0, 0]], "relaxed_in": "r²SCAN+rVV10", "starting_structure": "a guess, made by putting other elements into a known structure and scaling its cell"}, "values": {"r²SCAN_gap_without_the_coupling_eV": 0.34, "r²SCAN_gap_with_the_coupling_eV": 0.33, "valence_top_at": "X", "conduction_bottom_at": "L", "valence_spin_splitting_meV": 0, "valence_spin_splitting_coefficient_α_eV_Å": 0, "conduction_spin_splitting_meV": 0, "conduction_spin_splitting_coefficient_α_eV_Å": 0}, "ground_state": {"method": "r²SCAN+rVV10", "program": "dft", "energy_above_hull_meV_per_atom": 28, "magnetic_order": "none"}, "notes_on_the_results": {"notes": ["Without the coupling, neither edge is a threefold level that lies clear of the other bands, so no split-off energy is given."]}, "run_times": {"this_property": ["r²SCAN single point, 2 runs (10 atoms): 8 s (3×3×3 k-mesh) and 16 s (5×5×5 k-mesh) on 4 vCPUs (Intel Xeon).", "r²SCAN single point with band energies, 3 runs (10 atoms, 4×4×4 k-mesh): from 23 s (bands at 15 k-points) to 30 s (bands at 34 k-points) on 4 vCPUs (Intel Xeon), summing to 77 s.", "r²SCAN+SOC single point with band energies (10 atoms, 4×4×4 k-mesh, with a search for the band edges over many further k-points): 78 s on 16 vCPUs (Intel Xeon).", "Together these used 28 vCPU-minutes."]}}